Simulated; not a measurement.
{"formula": "CuAl2", "space_group": "I4/mcm", "property": "surface energy and work function", "of": {"face": "(1 0 0)", "terminations": ["Cu, with Al at 0.96 Å beneath it as cut", "Al, with Al at 1.09 Å beneath it as cut"]}, "method": {"name": "r²SCAN on a slab", "program": "dft", "known_error": "In our r²SCAN tests, work functions were 0.2 eV too low on average and up to 0.7 (37 faces of 16 crystals), and five elements' mean surface energies within 21% of measurement; compounds' are untested."}, "notes": ["The surface stress is rough: in our test on one face of a metal, it went from 0.8 to 1.9 N/m with the mesh and the thickness.", "The slab's two sides differ, so its energy and stress are their means, and any pair of numbers is in the order of the terminations.", "The slab is bare and stoichiometric. A learned potential (PET-OMat) chose its cut and starting positions, from which r²SCAN relaxed it, with its middle held. A reconstruction may have been missed, and no other thickness was tried.", "The remaining notes are on the crystal's structure and ground state.", "A real form can lie above another if it is made at high pressure or temperature. DFT can also misrank two forms, as r²SCAN puts rutile above anatase, and hcp Co above bcc."], "structure": {"cell": {"a": 5.997, "c": 4.805}, "sites": [["Cu", "4a", 0, 0, 0.25], ["Al", "8h", 0.1593, 0.6593, 0]], "relaxed_in": "r²SCAN", "starting_structure": "a measured one from the Crystallography Open Database", "slab": {"atoms": 30, "thickness_A": 15.0, "surface_cell": {"a": 4.8, "b": 6.0, "gamma": 90.0}}}, "values": {"mean_surface_energy_J_per_m2": 1.52, "work_function_eV": [4.32, 4.41], "mean_tensile_surface_stress_averaged_over_directions_N_per_m": 0.0, "outer_atoms_move_out_from_slab_middle_A": [{"Cu": -0.24}, {"Al": -0.22}]}, "ground_state": {"method": "r²SCAN", "program": "dft", "energy_above_hull_meV_per_atom": 52, "magnetic_order": "none"}, "notes_on_the_results": {"notes": ["The cut breaks 27.8 Cu–Al (2.56 Å) and 20.8 Al–Al (2.70 to 3.07 Å) bonds per nm², for the two new faces together.", "Another cut of this face gives 1.42 J/m², as the mean of its two sides.", "Another cut of this face gives 1.5 J/m².", "The remaining notes are on the crystal's structure and ground state.", "The crystal lies 52 meV per atom above another structure of this formula, one from the Materials Project in space group Fm-3m."]}, "run_times": {"this_property": ["The learned potential PET-OMat, first guess at the structure, which DFT may not use (6 atoms): 12 s on 4 vCPUs (AMD EPYC).", "The learned potential PET-OMat, screening and relaxations of candidate slabs, 3 runs (at most 112 atoms): from 33 s (1 face) to 2.2 min (13 faces) on 16 vCPUs (Intel Xeon), summing to 3.4 min.", "r²SCAN relaxation in a fixed cell, 5 runs (cell with vacuum): from 80 s (30 atoms, 56 k-points, 4 steps) to 7.1 min (60 atoms, 32 k-points, 4 steps) on 16 vCPUs, summing to 19 min.", "r²SCAN single point, 6 runs: from 38 s (24 atoms, 144 k-points, cell with vacuum) to 5.5 min (60 atoms, 60 k-points, cell with vacuum) on 16 vCPUs, summing to 11 min.", "r²SCAN single point, 3 runs (6 atoms): from 17 s (2,304 k-points) to 36 s (2,640 k-points) on 4 vCPUs (AMD EPYC), summing to 71 s.", "Together these used 9.0 vCPU-hours.", "These runs were for 5 cuts of its faces together."]}}